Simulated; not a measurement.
{"formula": "BaGeSi3O9", "space_group": "P-6c2", "property": "point defect", "of": {"defect": "K on Ba's site"}, "method": {"name": "HSE06 supercell at one k-point, with the atoms held where r²SCAN left them after a search in PBEsol, and corrected for its size", "program": "VASP 6.6.1, with our DFT code for the band gap and the permittivities, and pydefect 0.10.1 for the correction", "known_error": "Only two deep acceptors' levels were checked, which were 0.06 and 0.13 eV deeper than measured; it binds localised holes less deeply than our study in r²SCAN, by up to 2 eV in the widest gaps."}, "notes": ["Charges from +1 to −1 were calculated, in a supercell of 84 atoms whose images lie 9.6 Å apart. There, at one mean-value k-point, away from Γ, VASP relaxed eight defect structures with PBEsol, and then, with r²SCAN, the best at each charge that the defect held. A relaxation stops, often at its first step in the second functional, once it is predicted to gain under 4 meV more in the first or 8 meV in the second, and that gain is counted. One that runs out of steps may have up to 50 meV left. The size correction (after Kumagai and Oba) uses a static permittivity of 7.6 to 8.5 by axis.", "Only the nearest neighbours are listed, so longer bonds may be left out.", "The remaining notes are on the crystal's structure and ground state.", "The gap in r²SCAN is typically 20 to 30% too narrow, by our tests."], "caution": "Some of these results are doubtful; see the notes after them.", "values": {"host_band_gap_eV": 6.0, "stable_charges": [0, -1], "further_charges_may_be_stable": true, "transition_levels": [{"charges": "0/-1", "above_valence_band_eV": null, "below_conduction_band_eV": null}]}, "structure": {"cell": {"a": 6.599, "c": 9.572}, "sites": [["Ba", "2a", 0, 0, 0], ["Ge", "2c", "1/3", "2/3", 0], ["Si", "6k", 0.4529, 0.039, 0.25], ["O", "6k", 0.4075, 0.2635, 0.25], ["O", "12l", 0.1013, 0.4281, 0.1097]], "relaxed_in": "r²SCAN", "starting_structure": "a calculated one from the Materials Cloud three-dimensional crystals database, as copied in the data set Massive Atomic Diversity"}, "ground_state": {"method": "r²SCAN", "program": "our DFT code", "energy_above_hull_meV_per_atom": 0, "magnetic_order": "none"}, "notes_on_the_results": {"notes": ["VASP then ran HSE06 on two of the defect's structures and on the perfect cell, with the atoms held. Those are the states that were stable in r²SCAN or might become so, and the hybrid hasn't tested any other charge. The valence-band top is the perfect cell's highest level, moved by r²SCAN's step from its k-point to the true top, and the gap of 6.0 eV is HSE06's by our DFT code.", "As the Fermi level rises through the gap, the defect's charge goes from 0 to −1. (0/−1) isn't settled: at a charge of 0, the study in r²SCAN, with self-interaction taken out, traps its hole, and the hybrid binds it less than that study does, and by under 0.6 eV if at all, on a structure from that study. It isn't known whether the defect can turn positive.", "Counting from the valence-band top, the study from r²SCAN's energies, in the same gap, has (0/−1) at 1.31 eV. That study's energy at a charge of 0 isn't plain r²SCAN's, whose self-interaction tends to spread a carrier. The trapped hole's energy is taken from its orbital, as calculated in the same structure without that carrier.", "At a charge of −1, it has 12 O at 2.79 to 3.41 Å, where Ba had 12 O at 2.76 to 3.36 Å.", "With self-interaction taken out, the study in r²SCAN traps a hole 1.31 eV from the valence-band top, at a charge of 0. Methods can differ by half an eV or more on such a carrier, even on one structure.", "These further numbers aren't settled. A state at a charge of 0 isn't counted, since a carrier is bound less than in r²SCAN with its self-interaction taken out. If it is counted, then by HSE06's own states, at 0 and −1, (0/−1) lies 0.42 eV above the valence-band top.", "No starting structure put a second hole into the first one's distortion, so a state with two may lie lower than any here, which would deepen its level or add one.", "HSE06 often makes so wide a gap too narrow, by a few tenths of an eV or, in the widest, by over 2 eV, so levels may lie further from one edge or both than is given, and one just inside the true gap may be missed."]}, "run_times": {"this_property": ["Our DFT code, r²SCAN single point (28 atoms, 48 k-points): 13 s on 4 vCPUs (AMD EPYC).", "Our DFT code, HSE06 single point with band energies (28 atoms, 18 k-points, bands at 1 k-point): 77 s on 16 vCPUs (AMD EPYC).", "Our DFT code, r²SCAN single point with band energies (28 atoms, 75 k-points, bands at 4 k-points): 19 s on 4 vCPUs (AMD EPYC).", "Our DFT code, r²SCAN DFPT Γ-point phonons, permittivity and Born charges with their ground state (28 atoms, 48 k-points, further k-points of its own for the field's response): 85 s on 16 vCPUs (AMD EPYC).", "pydefect, finite-size charge corrections, 13 runs: 2 to 3 s each on 4 vCPUs, summing to 30 s.", "Its runs, timed or not, include those on the perfect crystal, and the semilocal search for the defect's structures."]}}